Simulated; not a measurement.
{"material": "Ru2NbAl", "space_group": "Fm-3m (225)", "method": "Plane-wave PAW DFT in our DFT code, on a perfect, fully ordered crystal, which may really be disordered, or stable only at another pressure or temperature. The main method, r²SCAN, relaxed it at 0 K within its space group, and searched its primitive cell for a lower electronic or magnetic state. Its Fermi surface is in r²SCAN, PBEsol, LAK (the meta-GGA of Lebeda, Aschebrock and Kümmel), HSE06 and r²SCAN with spin–orbit coupling, all from that structure and any moments, with no further search. Spin–orbit coupling is left out unless it's named. The interpolated bands were cut into sheets at a row of energies, for a thermal mean at 295 K, and Chambers's formula was summed over the electrons' semiclassical orbits on them, without magnetic breakdown. Except in any section on phonons, the scattering isn't calculated. Every state is assumed to have either the same mean free path λ or the same relaxation time, whose size then cancels from the weak-field Hall coefficient.", "definitions": "The Hall tensor R is that of E = (R B) × J, and is negative for electrons. Its mean is a third of its trace. The Hall density is 1/|eR|, from that mean, and counts the carriers only for a single round pocket. ρλ is the resistivity times an equal path, and its mean is that of the mean conductivity. The Hall mobility is the size of the mean R over the mean resistivity, so in an anisotropic metal it mixes directions. It's left out where the anisotropy is extreme, or puts it above the mobility for every choice of axes. The ballistic conductance is per area of the named plane. x lies along a, y in the plane of a and b, and z at right angles to both.", "tests": "Our tests, as shares of a Hall tensor's largest component (or of 0.5e-10 m³/C, if that is more), for assumed scattering: in the main method, finer meshes and sheets moved about 4,000 metals' tensors at 0 K by a median 0.3%, about one in 100 by over 10%, and the worst by 56%. Our own sum over the triangles stands in for the orbits where the usual sheets failed, where ρλ differs over tenfold between directions, or where the tensors at 0 and 295 K lie very far apart. In PBEsol, VASP with BoltzTraP2 repeated 131 cells of up to 8 atoms within a median 2.5% for equal paths and 5% for equal times, though a tenth were over about 20% off, and the worst 73%. The finer settings moved the mean transverse magnetoresistance at 100 T nm by a median 0.3% of itself and up to 20%, where it's over 0.001%. HSE06's k-mesh is twice as coarse as the others', and neither it nor the phonons' meshes were tested.", "lab_check": "Our Hall coefficients missed their lab check, which was fixed beforehand for equal paths. In 15 nonmagnetic compounds at room temperature, two of them silicides and none an aluminide, the main method's differed from the measured ones by a median 59%, with one sign wrong, and 5 of 14 elements' signs were wrong too. For equal times the compounds' differed by 57%, with no sign wrong. With the phonons' own scattering they differed by 39%, with no sign wrong, in the 14 that gave a value. Most of the measurements are of films or were read off figures, and three doubtful ones were left out. Other studies of three of our worst misses, which we looked for only afterwards, differ from those used by up to tenfold and lie nearer to ours, so these figures may overstate our errors up to twofold.", "doubts": ["Some of these results are doubtful; see the notes after them."], "with_the_phonons'_scattering": {"method": "The linearised Boltzmann equation was solved at 295 K, at each functional's own 0 K lattice and without spin–orbit coupling, with harmonic phonons and their couplings from density-functional perturbation theory. It leaves out thermal expansion, anharmonicity, defects and all other scattering. The mean free path is ρλ over the resistivity, averaged over three axes.", "doubts": ["Some of these results are doubtful; see the notes after them."], "by_method": {"r²SCAN": {"Hall_coefficient_1e-10_m3_C": -97.1, "resistivity_uohm_cm": 48.9, "mean_free_path_nm": 45.5, "Hall_mobility_cm2_V_s": 200.0, "cell_lengths_A": [6.155, 6.155, 6.155]}, "PBEsol": {"Hall_coefficient_1e-10_m3_C": -14.1, "resistivity_uohm_cm": 27.2, "mean_free_path_nm": 31.8, "Hall_mobility_cm2_V_s": 52.0, "cell_lengths_A": [6.125, 6.125, 6.125]}, "RPBE": {"Hall_coefficient_1e-10_m3_C": -7.0, "resistivity_uohm_cm": 37.1, "mean_free_path_nm": 32.7, "Hall_mobility_cm2_V_s": 19.0, "cell_lengths_A": [6.216, 6.216, 6.216]}}, "the_resistivity's_lab_check": "This method missed its lab check. At room temperature the main method differed from the measured phonon-limited resistivities of 10 compounds by a factor of 1.6 on average (7 too low). Studies of one compound can differ by 70%. It differed from 16 less certain values, most of which include defects' resistance, by a factor of 1.9 on average (15 too low).", "notes_on_the_results": {"doubts": ["In RPBE the program puts the Hall tensor's numerical error at over 5%."]}}, "Hall_coefficient_at_295_K_for_assumed_scattering_1e-10_m3_C": {"r²SCAN": {"equal_mean_free_paths": -18.4, "equal_relaxation_times": -45.4}, "PBEsol": {"equal_mean_free_paths": -15.9, "equal_relaxation_times": -19.0}, "LAK": {"equal_mean_free_paths": -93.9, "equal_relaxation_times": -337.0}, "r²SCAN with spin–orbit coupling": {"equal_mean_free_paths": -19.9, "equal_relaxation_times": -48.6}}, "no_result": {"HSE06": "It has a gap, or at least no Fermi surface that could be resolved at 0 K."}, "its_mean_for_equal_paths": {"sign": "All 4 methods with a value have it negative, though they share that assumption.", "range_across_methods_1e-10_m3_C": 78.0, "as_percent_of_their_mean_size": 210.0}, "from_that_mean": {"r²SCAN": {"sign": "as of electrons", "Hall_density_1e22_per_cm3": 0.338, "Hall_density_per_atom": 0.0493, "Hall_mobility_for_each_nm_of_path_cm2_V_s": 0.828}, "PBEsol": {"sign": "as of electrons", "Hall_density_1e22_per_cm3": 0.393, "Hall_density_per_atom": 0.0572, "Hall_mobility_for_each_nm_of_path_cm2_V_s": 1.72}, "LAK": {"sign": "as of electrons", "Hall_density_1e22_per_cm3": 0.0665, "Hall_density_per_atom": 0.00969, "Hall_mobility_for_each_nm_of_path_cm2_V_s": 2.06}, "r²SCAN with spin–orbit coupling": {"sign": "as of electrons", "Hall_density_1e22_per_cm3": 0.314, "Hall_density_per_atom": 0.0457, "Hall_mobility_for_each_nm_of_path_cm2_V_s": 0.888}}, "by_band_in_r²SCAN_for_equal_paths": {"about": "The bands near the Fermi level, upwards in energy, but for those with next to no part. Two that a screw axis sticks together on a face of the zone count as one.", "bands": [{"percent_of_the_conductivity": 8.7, "part_of_the_mean_Hall_coefficient_1e-10_m3_C": 41.7}, {"percent_of_the_conductivity": 16.9, "part_of_the_mean_Hall_coefficient_1e-10_m3_C": 61.3}, {"percent_of_the_conductivity": 21.8, "part_of_the_mean_Hall_coefficient_1e-10_m3_C": 69.9}, {"percent_of_the_conductivity": 52.6, "part_of_the_mean_Hall_coefficient_1e-10_m3_C": -191.0}]}, "magnetoresistance": {"about": "The rise of the resistivity in a field, in % and to no finer than 0.001, for equal paths. It depends only on the field times the path. A mean is over fields and currents along x, y and z. These values have no lab check.", "transverse_mean": {"r²SCAN": {"100 T nm": 6.3, "1000 T nm": 250.0}, "PBEsol": {"100 T nm": 7.2, "1000 T nm": 200.0}, "LAK": {"100 T nm": 6.6, "1000 T nm": 360.0}, "r²SCAN with spin–orbit coupling": {"100 T nm": 5.9, "1000 T nm": 240.0}}, "longitudinal_mean": {"r²SCAN": {"100 T nm": 0.98, "1000 T nm": 5.8}, "PBEsol": {"100 T nm": 2.3, "1000 T nm": 22.0}, "LAK": {"100 T nm": 0.52, "1000 T nm": 1.8}, "r²SCAN with spin–orbit coupling": {"100 T nm": 0.77, "1000 T nm": 5.0}}}, "Fermi_surface": {"r²SCAN": {"rho_lambda_1e-16_ohm_m2": 223.0, "mean_speed_1e5_m_s": 3.61, "ballistic_conductance_1e15_S_m2": {"(001)": 0.0316, "(110)": 0.0336, "(111)": 0.035}}, "PBEsol": {"rho_lambda_1e-16_ohm_m2": 92.5, "mean_speed_1e5_m_s": 4.17, "ballistic_conductance_1e15_S_m2": {"(001)": 0.0782, "(110)": 0.0815, "(111)": 0.0828}}, "LAK": {"rho_lambda_1e-16_ohm_m2": 457.0, "mean_speed_1e5_m_s": 3.23, "ballistic_conductance_1e15_S_m2": {"(001)": 0.016, "(110)": 0.0164, "(111)": 0.0167}}, "r²SCAN with spin–orbit coupling": {"rho_lambda_1e-16_ohm_m2": 224.0, "mean_speed_1e5_m_s": 3.6, "ballistic_conductance_1e15_S_m2": {"(001)": 0.0315, "(110)": 0.0334, "(111)": 0.0348}}}, "at_0_K": {"Hall_coefficient_1e-10_m3_C": {"r²SCAN": {"equal_mean_free_paths": -19.7, "equal_relaxation_times": -54.9}, "PBEsol": {"equal_mean_free_paths": -21.1, "equal_relaxation_times": -25.1}, "LAK": {"equal_mean_free_paths": -37.3, "equal_relaxation_times": -526.0}, "HSE06": "It has a gap, or at least no Fermi surface that could be resolved at 0 K.", "r²SCAN with spin–orbit coupling": {"equal_mean_free_paths": -19.3, "equal_relaxation_times": -58.4}}, "largest_change_of_a_component_with_finer_meshes_and_sheets_in_r²SCAN": {"equal_mean_free_paths": {"1e-10_m3_C": 0.23, "percent_of_the_largest_component": 1.2}, "equal_relaxation_times": {"1e-10_m3_C": 0.05, "percent_of_the_largest_component": 0.1}}}, "copper_calculated_likewise": {"Hall_coefficient_at_295_K_1e-10_m3_C": {"with_the_phonons'_scattering": {"r²SCAN": -0.399, "PBEsol": -0.389, "RPBE": -0.477}, "equal_mean_free_paths": {"r²SCAN": -0.357, "PBEsol": -0.358, "LAK": -0.35, "HSE06": -0.375}, "equal_relaxation_times": {"r²SCAN": -0.452, "PBEsol": -0.453, "LAK": -0.444, "HSE06": -0.472}}, "transverse_magnetoresistance_at_100_T_nm_percent": {"r²SCAN": 0.027, "PBEsol": 0.027, "LAK": 0.027, "HSE06": 0.028}}, "structure_in_r²SCAN": {"conventional_cell": {"lengths_A": [6.1545, 6.1545, 6.1545], "angles_deg": [90.0, 90.0, 90.0]}, "primitive_vectors_A": [[0.0, 3.0773, 3.0773], [3.0773, 0.0, 3.0773], [3.0773, 3.0773, 0.0]], "fractional_sites": [["Al", 0.0, 0.0, 0.0], ["Nb", 0.5, 0.5, 0.5], ["Ru", 0.25, 0.25, 0.25], ["Ru", 0.75, 0.75, 0.75]]}, "notes_on_the_results": {"doubts": ["In r²SCAN, LAK and r²SCAN with spin–orbit coupling its Fermi surface is small, so a slight shift of its bands or slight doping could change these values greatly.", "It has a gap, or nearly one, in HSE06, so it may be no metal. A hybrid's coarse mesh can open a false gap.", "In r²SCAN its bands' parts of the mean Hall coefficient for equal paths nearly cancel, so unequal scattering could change even its sign."]}, "run_times": ["r²SCAN relaxation of the crystal, with a search for lower electronic states, in our DFT code (4 atoms): 24 s on 32 vCPUs (AMD EPYC).", "r²SCAN Fermi sheets at 295 K, with their orbits in a magnetic field, in our DFT code (4 atoms): 35 s on 16 vCPUs (AMD EPYC).", "r²SCAN Fermi sheets at 0 K, with their orbits in a magnetic field, in our DFT code, 2 runs (4 atoms): 9 to 16 s each on 16 vCPUs (Intel Xeon).", "PBEsol Fermi sheets at 295 K, with their orbits in a magnetic field, in our DFT code (4 atoms): 61 s on 16 vCPUs (AMD EPYC).", "PBEsol Fermi sheets at 0 K, with their orbits in a magnetic field, in our DFT code (4 atoms): 10 s on 16 vCPUs (Intel Xeon).", "LAK Fermi sheets at 295 K, with their orbits in a magnetic field, in our DFT code (4 atoms): 27 s on 16 vCPUs (Intel Xeon).", "LAK Fermi sheets at 0 K, with their orbits in a magnetic field, in our DFT code (4 atoms): 8 s on 16 vCPUs (Intel Xeon).", "HSE06 Fermi sheets at 295 K, with their orbits in a magnetic field, in our DFT code (4 atoms): 32 s on 16 vCPUs (Intel Xeon).", "HSE06 Fermi sheets at 0 K, with their orbits in a magnetic field, in our DFT code (4 atoms): 16 s on 16 vCPUs (Intel Xeon).", "r²SCAN with spin–orbit coupling Fermi sheets at 295 K, with their orbits in a magnetic field, in our DFT code (4 atoms): 38 s on 16 vCPUs (AMD EPYC).", "r²SCAN with spin–orbit coupling Fermi sheets at 0 K, with their orbits in a magnetic field, in our DFT code (4 atoms): 13 s on 16 vCPUs (Intel Xeon).", "r²SCAN phonons and their Hall coefficient, in our DFT code (4 atoms): 3,466 s on 32 vCPUs (Intel Xeon).", "PBEsol relaxation of the crystal, with a search for lower electronic states, in our DFT code (4 atoms): 24 s on 32 vCPUs (AMD EPYC).", "PBEsol phonons and their Hall coefficient, in our DFT code (4 atoms): 1,642 s on 32 vCPUs (AMD EPYC).", "RPBE relaxation of the crystal, with a search for lower electronic states, in our DFT code (4 atoms): 32 s on 32 vCPUs (AMD EPYC).", "RPBE phonons and their Hall coefficient, in our DFT code (4 atoms): 1,522 s on 32 vCPUs (AMD EPYC)."]}